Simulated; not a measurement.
{"formula": "LiNb3O8", "space_group": "Cmcm", "property": "doping limits", "method": {"name": "r²SCAN supercells of the charged native defects, at one k-point, relaxed in VASP, given their energies by single points in our DFT code, corrected for their size, and set against HSE06's band edges", "program": "VASP 6.6.1 for the supercells' structures, with our DFT code for their energies, our DFT code for the band edges and the permittivity, and pydefect 0.10.1 for the correction", "known_error": "Where two crystals' limits differed by 0.75 eV or more, the one with the lower value had reached the higher measured carrier density in 26 of 26 p-type pairs, mostly against three oxides, and 36 of 47 n-type ones, and in wide gaps the limits can be too hopeful by 0.7 eV or more. Those tests had VASP's energies for the supercells, and not our DFT code's. The cells weren't relaxed again in our DFT code, which would usually change the energies only slightly."}, "notes": ["The limits are from vacancies of Li, Nb and O; interstitial Li, Nb and O; the antisites O on Li, O on Nb, Li on O, Nb on O, Nb on Li and Li on Nb. Of the sites of O, only three were calculated. Net charges are in brackets, with any spin. With its electrons paired, each is taken at its usual charges, or, if it has none, at growing charges of both signs, up to one that is too great for it, and beyond 4 only as far as its ions' full charges lead. Unpaired electrons are tried where one of those states has a level for them. A listed state needn't be the defect's stable one anywhere in the gap, and at a high charge may include carriers that the host traps beside it. The supercell has 72 atoms, and its images lie 9.6 Å apart. There, at one mean-value k-point, away from Γ, VASP relaxed 105 defect structures with PBEsol, and then, with r²SCAN, each defect's best at each charge that it held. A relaxation stops, often at its first step in the second functional, once it is predicted to gain under 4 meV more in the first or 8 meV in the second, and that gain is counted. One that runs out of steps may have up to 50 meV left. The size correction (after Kumagai and Oba) uses a static permittivity of 7 to 22 by axis.", "A limit is the Fermi level at which the first of these native defects costs nothing, and says nothing of whether a dopant dissolves or is shallow.", "The remaining notes are on the crystal's structure and ground state.", "In a wide-gap oxide of Ti, V, Nb, Ta, Mo or W, the gap in r²SCAN is typically 0 to 15% below the measured edge of absorption, by our tests."], "caution": "Some of these results are doubtful; see the notes after them.", "values": {"host_band_gap_eV": 4.15, "p_type_limit_above_valence_band_eV": 2.15, "n_type_limit_below_conduction_band_eV": null, "growth_for_these_limits": "the best for each doping"}, "structure": {"cell": {"a": 3.804, "b": 20.675, "c": 8.832}, "sites": [["Li", "4c", 0, 0.0139, 0.25], ["Nb", "4c", 0, 0.2596, 0.25], ["Nb", "8f", 0, 0.1274, 0.5562], ["O", "4c", 0, 0.788, 0.25], ["O", "4c", 0, 0.9208, 0.25], ["O", "8f", 0, 0.0645, 0.0746], ["O", "8f", 0, 0.2039, 0.0919], ["O", "8f", 0, 0.3469, 0.0909]], "relaxed_in": "r²SCAN", "starting_structure": "a guess, made by putting other elements into another crystal's structure, and relaxing or resizing it with learned potentials"}, "ground_state": {"method": "r²SCAN", "program": "our DFT code", "energy_above_hull_meV_per_atom": 36, "magnetic_order": "none"}, "notes_on_the_results": {"notes": ["Aligned by the mean electrostatic potential, HSE06's valence-band top lies 0.70 eV below r²SCAN's, and its conduction-band bottom 0.36 eV above r²SCAN's, whose gap is 3.09 eV with the supercell's settings. HSE06 can make a gap this wide too narrow, and both limits too hopeful. In our tests the limits were up to 0.7 eV too hopeful in main-group oxides and nitrides, and the gaps fell shortest in salts, while those of titanates and a tantalate were about right. The chemical potentials are bounded by the crystal's competing phases, calculated in our DFT code with r²SCAN at 0 K, and by O₂ at 1000 K and 1 bar, with free energies from CODATA and the NIST-JANAF tables. Any lower form of its own formula is ignored. These energies put the crystal 22 meV per atom above its competing phases of other formulas, which is within the functional's error, so it is taken as level with them, which narrows the chemical potentials' range or fixes them.", "The formation energies and limits are from single points in our DFT code with r²SCAN, at the same k-point, on the structures that VASP relaxed in that functional. The elements' energies are our DFT code's too, as the chemical potentials are. The structures, the spins and the orbitals that decide which states count are VASP's. So are r²SCAN's own gap and band edges above.", "p-type limit: 2.15 eV, counted from the valence-band top into the gap. With the Fermi level there, interstitial Li (+) costs nothing. This is with chemical potentials, counted from the elements at 0 K, of −3.32 eV for Li, −7.36 eV for Nb and −1.10 eV for O, in equilibrium with O₂ gas at 1000 K and 1 bar, solid Nb₂O₅ from the Materials Project and solid LiNbO₃ from the Materials Project.", "In that growth, with the Fermi level at the valence-band top, the formation energies, in the order in which the donors would pin it, are −2.15 eV for interstitial Li (+), an uncertain amount for Nb on Li (4+), an uncertain amount for interstitial Nb (5+), −4.90 eV for Li on O (3+), an uncertain amount for Nb on O (7+), −2.84 eV for the O vacancy (2+), an uncertain amount for interstitial Nb (4+, spin 1/2), −3.93 eV for Nb on Li (3+, spin 1/2), an uncertain amount for Nb on O (6+, spin 1/2), an uncertain amount for Nb on O (5+), −0.05 eV for Li on O (2+, spin 1/2), 0.16 eV for O on Li (3+, spin 1), 0.88 eV for O on Li (2+, spin 1/2), 2.23 eV for Nb on O (3+), 2.63 eV for O on Li (+), 2.79 eV for Li on O (+), 5.65 eV for Nb on O (2+, spin 1/2) and 9.12 eV for Nb on O (+). Where an amount is called uncertain, the potentials at the distant atoms, on which its correction for the supercell's size is aligned, disagree among themselves. Interstitial Li (+) has 4 O at 2.07 to 2.11 Å.", "n-type limit: not settled, since a calculation gave no energy for interstitial O (2−), which might pin first. The structures that did settle put it at −0.45 eV or more, counted from the conduction-band bottom into the gap. Only with the Fermi level at that value would Li on Nb (4−) cost nothing. This is with chemical potentials, counted from the elements at 0 K, of −2.27 eV for Li, −2.12 eV for Nb and −3.20 eV for O, in equilibrium with solid Nb₂O₅ from the Materials Project, solid LiNbO₃ from the Materials Project and solid Nb₁₂O₂₉ from the Materials Project.", "In that growth, with the Fermi level at the conduction-band bottom, the formation energies, in the order in which the acceptors would pin it, are an uncertain amount for Li on Nb (4−), 0.54 eV for the Li vacancy (−), an uncertain amount for the Nb vacancy (5−), 3.85 eV for Li on Nb (3−, spin 1/2), an uncertain amount for the Nb vacancy (4−, spin 1/2), an uncertain amount for O on Nb (5−), 7.96 eV for O on Nb (4−, spin 1/2), 9.73 eV for O on Nb (3−), 10.59 eV for O on Nb (2−, spin 1/2), 5.47 eV for Nb on O (−), 5.58 eV for O on Li (−) and 12.87 eV for O on Nb (−). Where an amount is called uncertain, the potentials at the distant atoms, on which its correction for the supercell's size is aligned, disagree among themselves. The first defect in that list sets the limit, which is therefore less sure than usual. Li on Nb (4−) has 4 O at 1.88 to 2.07 Å, where Nb had 4 O at 1.81 to 1.99 Å.", "O on Nb (+) is left out, since it doesn't hold that charge here, and takes electrons from the valence band or from distant atoms. Nb on O (4+), O on Li (3−), O on Li (2−), O on Nb (7−), O on Nb (6−), Li on O (−), Nb on O (3−) and Nb on O (2−) are left out, since each doesn't hold that charge here, and gives electrons to the conduction band or to distant atoms. Whether a defect holds a charge was tested only in PBEsol or r²SCAN, so a state that is left out might be held with the Fermi level between r²SCAN's band edge and HSE06's.", "The remaining notes are on the crystal's structure and ground state.", "The crystal lies 36 meV per atom above another structure of this formula, a measured one (COD 9015591) in space group P2_1/c."]}, "run_times": {"this_property": ["Our DFT code, r²SCAN single point (24 atoms, 36 k-points): 11 s on 4 vCPUs (AMD EPYC).", "Our DFT code, HSE06 single point with band energies (24 atoms, 36 k-points, bands at 1 k-point): 84 s on 16 vCPUs (AMD EPYC).", "Our DFT code, r²SCAN single point with band energies (24 atoms, 80 k-points, bands at 4 k-points): 22 s on 4 vCPUs (AMD EPYC).", "Our DFT code, r²SCAN DFPT Γ-point phonons, permittivity and Born charges with their ground state (24 atoms, 36 k-points, further k-points of its own for the field's response): 49 s on 16 vCPUs (AMD EPYC).", "pydefect, finite-size charge corrections, 135 runs: 2 to 4 s each on 4 vCPUs, summing to 4.9 min.", "Our DFT code, r²SCAN single point, 31 runs (1 k-point): from 12 s (72 atoms) to 2.3 min (72 atoms, spin-polarised, charged cell) on 4 vCPUs (Intel Xeon), summing to 19 min.", "Its runs, timed or not, include those on the perfect crystal, and any on an element, but not those behind its hull of competing phases."]}}